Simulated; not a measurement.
{"formula": "Sr2Ca6Ir", "space_group": "Fm-3m", "property": "plasma frequency and Fermi velocity", "method": {"name": "r²SCAN", "program": "The DFT code and BoltzTraP2 26.3.1", "known_error": "In our tests on 28 metals, its plasma frequencies missed the measured ones by 13% in the median and were mostly too high, most of all in the magnets Fe and FeSn, at 1.7 and 2.6 times the measured."}, "notes": ["BoltzTraP2 interpolated the bands from 969 irreducible k-points. The sums over the Fermi surface are at 300 K, without spin–orbit coupling. The plasma frequency is Drude's, unscreened. All electrons are taken to have one mean free path λ, which isn't calculated. Correlations that make electrons heavier are left out."], "caution": "The crystal's structure or ground state is in some doubt; see the notes after the results.", "values": {"plasma_frequency_eV": 2.56, "rms_fermi_velocity_1e5_m_per_s": 3.48, "resistivity_times_mean_free_path_1e-16_ohm_m2": 28.8}, "structure": {"cell": {"a": 11.437}, "sites": [["Sr", "8c", 0.25, 0.25, 0.25], ["Ca", "24e", 0.2421, 0, 0], ["Ir", "4a", 0, 0, 0]], "relaxed_in": "r²SCAN", "starting_structure": "a calculated one from the Alexandria database"}, "ground_state": {"method": "r²SCAN", "program": "dft", "energy_above_hull_meV_per_atom": 17, "magnetic_order": "none", "kind_of_order_is_decided_in_this_method": false}, "notes_on_the_results": {"notes": ["On their own k-mesh, these sums have 0.86 states per eV and atom at the Fermi level.", "The remaining notes are on the crystal's structure and ground state.", "The magnetic order is undecided, since the runs disagree on how the lowest states rank."]}, "run_times": {"this_property": ["r²SCAN single point with band energies, 2 runs (9 atoms, 5×5×5 k-mesh): 11 s (bands at 16 k-points) and 14 s (bands at 29 k-points) on 4 vCPUs (AMD EPYC).", "r²SCAN single point with band energies, 9 runs (9 atoms, 5×5×5 k-mesh): from 10 s (bands at 72 k-points) to 32 s (bands at 969 k-points) on 16 vCPUs (AMD EPYC), summing to 2.4 min.", "BoltzTraP2, band interpolation and Boltzmann transport, 6 runs (9 atoms, 7 bands): from 3 s (16 irreducible k-points) to 26 s (969 irreducible k-points) on 4 vCPUs, summing to 48 s.", "Together these used 43 vCPU-minutes."]}}